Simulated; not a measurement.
{"formula": "In2VBr5", "space_group": "Fmm2", "property": "orbital make-up of the electronic states", "method": {"name": "r²SCAN+U+rVV10 (U = 1 eV on V), with Löwdin's projections of the states", "program": "our DFT code", "known_error": "In our tests on eleven compounds of Cr to Ni, VASP's U, which acts on other orbitals than our DFT code's, gave the d states 1 to 9 points more of the valence edge, in one made the lowest empty state another band's, and moved the d states' centre up by up to 0.4 eV and the anion's p down by up to 0.6 in the five where those were compared, while another choice of orbitals often changes a share by 10 to 60% of itself."}, "notes": ["Our DFT code projects the states on free atoms' orbitals, made orthogonal by Löwdin's method, and our own script averages over energy, so counts and shares are approximate.", "A shell's centre is the mean energy of the middle 80% of its filled states, over all its element's atoms, and its marks are the means around their 10% and 90% points. Its count includes its share of the bonds, so a formally empty shell has one too.", "Energies are from the valence-band top, and states are counted down to −17 eV. A shell may have gaps between its marks, so its centre is a mean and needn't be a level. Weight in a distant band can pull a mark far out, and the centre too.", "The U lowers the filled states of the shell that it acts on and raises the empty ones, so these figures depend on its size.", "The shares of the highest filled and the lowest empty state are means over any states that are degenerate with them. Those within 0.3 eV can differ, since a flatter band nearby can outweigh that state.", "The rest of the states lies in shells that aren't named, such as most elements' outer s, or in no orbital, as between the atoms. Most metals' empty p shells aren't projected on, so their neighbours' counts and shares take in part of that weight.", "These states are calculated without spin–orbit coupling, which would split Br 4p and In 5p.", "The remaining notes are on the crystal's structure and ground state.", "In our tests on five chlorides and bromides, the gap in r²SCAN with a U was up to 1.5 eV too narrow.", "r²SCAN+U+rVV10 can choose the wrong magnetic order, or give one to a crystal that really has none."], "caution": "The crystal's structure or ground state is in some doubt; see the notes after the results.", "structure": {"cell": {"a": 10.308, "b": 10.934, "c": 9.82}, "sites": [["In", "8b", 0.25, 0.25, 0], ["V", "4a", 0, 0, 0.2322], ["Br", "4a", 0, 0, 0.4709], ["Br", "8c", 0, 0.2338, 0.2025], ["Br", "8d", 0.229, 0, 0.1674]], "relaxed_in": "r²SCAN+U+rVV10 (U = 1 eV on V)", "starting_structure": "a calculated one from the Alexandria database"}, "values": {"filled_shells": {"In 5s": {"electrons_per_atom": 1.9, "centre_eV": -2.37, "lower_mark_eV": -4.5, "upper_mark_eV": -0.4}, "In 5p": {"electrons_per_atom": 0.8, "centre_eV": null, "lower_mark_eV": null, "upper_mark_eV": -0.7}, "V 3d": {"electrons_per_atom": 3.5, "centre_eV": -1.95, "lower_mark_eV": -4.2, "upper_mark_eV": -0.2}, "Br 4p": {"electrons_per_atom": 5.4, "centre_eV": -2.5, "lower_mark_eV": -4.1, "upper_mark_eV": -1.0}}, "shares_within_0.3_eV_of_the_valence_band_top_percent": {"Br 4p": 39, "V 3d": 35, "In 5s": 22, "In 5p": 5, "the rest": 1}, "shares_within_0.3_eV_of_the_conduction_band_bottom_percent": {"V 3d": 76, "Br 4p": 21, "In 5p": 1, "the rest": 2}, "shares_of_the_highest_filled_state_percent": {"Br 4p": 34, "In 5s": 32, "V 3d": 28, "In 5p": 6}, "shares_of_the_lowest_empty_state_percent": {"V 3d": 77, "Br 4p": 20, "In 5p": 2, "the rest": 2}}, "ground_state": {"method": "r²SCAN+U+rVV10", "program": "our DFT code", "energy_above_hull_meV_per_atom": 180, "magnetic_order": "antiferromagnetic"}, "notes_on_the_results": {"notes": ["Part of In 5p lies far down, among the s bands, which pull its lower mark down to −14.8 eV, and can pull its centre too, which comes out at −4.14 eV, so neither is given as a value.", "The remaining notes are on the crystal's structure and ground state.", "The crystal's relaxation moved far from the starting structure.", "The electrons with a U may settle in several states, and this is the lowest that a search found in this cell."]}, "run_times": {"this_property": ["Our DFT code, r²SCAN+U+rVV10 single point with density of states (16 atoms, 48 k-points, 384-point k-mesh for the density of states, spin-polarised): 3.7 min on 16 vCPUs (Intel Xeon)."]}}